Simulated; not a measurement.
{"formula": "Pt2Si", "space_group": "I4/mmm", "property": "dilute substitutional solute", "of": {"solute": "Te"}, "method": {"name": "r²SCAN supercell, relaxed in a fixed cell and corrected for its strain", "program": "our DFT code", "known_error": "In pure non-magnetic metals, plain r²SCAN missed 22 measured heats of solution by 0.13 eV on average and up to 0.5, 32 changes of volume by 0.6 Å³ and up to 3.8, with transition metals' the worst, and 18 bindings with a vacancy by 0.07 eV and up to 0.2, and all three heats at saturation were 0.3 to 0.7 eV too high; no compound was checked."}, "notes": ["One atom of Te took the place of one of Si or Pt in a supercell of 48 atoms that repeats every 9.9 Å, and the atoms were relaxed in the fixed cell. Each of two unlike sites was calculated.", "No site between the atoms was calculated. Each relaxation kept its starting symmetry, so a lower form with less would have been missed. Zero-point motion and the entropy of vibrations are left out.", "The values leave out spin–orbit coupling."], "caution": "Some of these results are doubtful; see the notes after them.", "values": {"replaces": "Si", "heat_of_solution_from_its_element_eV": 1.4, "chemical_potential_of_the_replaced_atom_for_that_heat_from_its_element_eV": -1.88, "heat_of_solution_at_saturation_eV": 1.96, "change_of_volume_Å3_per_solute_atom": 13.3}, "structure": {"cell": {"a": 3.945, "c": 5.952}, "sites": [["Pt", "4d", 0, 0.5, 0.25], ["Si", "2a", 0, 0, 0]], "relaxed_in": "r²SCAN", "starting_structure": "a measured one from the Crystallography Open Database"}, "ground_state": {"method": "r²SCAN", "program": "our DFT code", "energy_above_hull_meV_per_atom": 0, "magnetic_order": "none"}, "repeats": [{"of": "a solute", "report": ["Te as a solute, by VASP in r²SCAN, with the atoms where our DFT code left them, and our DFT code's values in brackets: its heat of solution is 1.36 eV (1.40), its heat at saturation is 1.92 eV (1.96) and it changes the volume by 13.3 Å³ (13.3).", "Only the sites that gave those values were repeated. The repeat keeps the first calculation's atoms and supercell, so it doesn't show whether a lower form was missed, or test the supercell's size. It takes the first calculation's corrections for finer k-points and for the cell's swelling, its bulk modulus, and its chemical potentials as counted from the elements."], "run_times": {"this_calculation": ["Our DFT code, r²SCAN single point (3 atoms, 432 k-points): 3 s on 4 vCPUs (Intel Xeon 6975P-C)."]}}], "notes_on_the_results": {"notes": ["Its heat of solution on Si is 1.40 eV, counted from trigonal Te (space group P3_121). That is for the growth of the host that favours the solute most, with a chemical potential, counted from the element at 0 K, of −1.88 eV for Si, in equilibrium with solid Pt₅Si₂ from our own calculations. It would be 3.48 eV on Pt, in the growth that favours each. So those differences aren't site preferences. In a growth in which the host is poorest in Si, the Te prefers the site of Si to that of Pt by 2.79 eV. In a growth in which the host is poorest in Pt, the Te prefers the site of Si to that of Pt by 0.66 eV. At saturation the heat on Si is 1.96 eV, with chemical potentials, counted from the elements at 0 K, of −0.56 eV for Te and −1.88 eV for Si, in equilibrium with solid Pt₅Si₂ from our own calculations and solid Pt₃Te₄ from the Materials Project. That heat depends on how stable solid Pt₅Si₂ really is, for which only a predicted structure was used. The higher that is, the less dissolves.", "Relaxing moves the nearest atoms: 8 Pt by 0.18 Å outwards on average. By the cell's stress and the host's bulk modulus, each atom of Te would swell the crystal by 13.3 Å³, or 86% of a mean atom's volume. For the fixed cell's strain, 0.11 eV has been taken off its energy there. For so large a misfit, larger cells changed the heats by up to 0.2 eV in our tests. No moment was put on the solute."]}, "run_times": {"this_property": ["Our DFT code, r²SCAN single point, 7 runs: from 9 s (3 atoms, 3,072 k-points) to 77 s (48 atoms, 192 k-points) on 16 vCPUs (AMD EPYC), summing to 4.4 min.", "Our DFT code, r²SCAN relaxation in a fixed cell, 4 runs (48 atoms, 3×3×3 k-mesh): from 25 s (6 steps) to 39 s (5 steps) on 16 vCPUs (AMD EPYC), summing to 2.0 min.", "Its runs, timed or not, include those on the perfect crystal, but not any shared ones behind its elements' energies and its competing phases."]}}